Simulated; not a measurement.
{"formula": "La2Cu3AuGe4", "space_group": "P-4m2", "property": "relaxed structure and formation energy", "method": {"name": "r²SCAN", "program": "dft", "known_error": "On alloys and other crystals with few anions or none in our tests, it missed measured formation enthalpies by 0.05 eV per atom and volumes by 1.5% on average. Its competing phases and elements may have used any of our builds. Put on one zero, their energies agreed within 0.13 meV per atom in nine of ten, but about one magnetic run in fifty ended in another state."}, "notes": ["A learned potential took the relaxation's first steps, and DFT finished it. No distortion of lower symmetry was looked for, except any that an order of spins or orbitals brings, so the crystal may be unstable against one.", "The values with spin–orbit coupling rest on a further run, with no atom moved. All the others leave it out.", "The hull is built from a list of measured and predicted phases of these elements, in the same method. Most of those were relaxed by a learned potential and then loosely by DFT, which in a few left the potential's cell as it was.", "In our tests the cohesive energies of 22 transition metals missed by 0.4 eV per atom on average, and a compound carries its elements' errors in proportion.", "The states at the Fermi level are averaged over about 0.1 eV.", "A label such as Cu1 counts that element's sites, in the structure's order.", "The formation energy is relative to double hcp La, fcc Cu, fcc Au and diamond Ge.", "Our list of phases has no other structure of this formula, so none was compared."], "structure": {"cell": {"a": 4.323, "c": 10.061}, "sites": [["La", "2g", 0, 0.5, 0.2549], ["Cu", "1a", 0, 0, 0], ["Cu", "2g", 0, 0.5, 0.6208], ["Au", "1b", 0.5, 0.5, 0], ["Ge", "1c", 0.5, 0.5, 0.5], ["Ge", "1d", 0, 0, 0.5], ["Ge", "2g", 0, 0.5, 0.8613]], "relaxed_in": "r²SCAN", "before_relaxation": {"source": "a calculated one from the Alexandria database", "space_group": "P-4m2", "cell": {"a": 4.341, "c": 10.175}, "sites": [["La", "2g", 0, 0.5, 0.2557], ["Cu", "1a", 0, 0, 0], ["Cu", "2g", 0, 0.5, 0.6222], ["Au", "1b", 0.5, 0.5, 0], ["Ge", "1c", 0.5, 0.5, 0.5], ["Ge", "1d", 0, 0, 0.5], ["Ge", "2g", 0, 0.5, 0.8602]]}}, "values": {"formation_energy_eV_per_atom": -0.586, "energy_above_hull_meV_per_atom": 25, "cohesive_energy_eV_per_atom": 4.43, "band_gap_eV": 0.0, "states_at_fermi_level_per_eV_per_atom": 0.33, "unenhanced_sommerfeld_coefficient_mJ_per_K2_per_mol_of_atoms": 0.77, "density_g_per_cm3": 8.44, "volume_Å3_per_atom": 18.8, "magnetic_order": "none", "formation_energy_with_spin_orbit_eV_per_atom": -0.593, "band_gap_with_spin_orbit_eV": 0.0, "states_at_fermi_level_with_spin_orbit_per_eV_per_atom": 0.32, "dimensions_of_bonding": 3, "is_polar": false, "nearest_neighbours_Å": {"Cu–Ge": 2.42, "Au–Ge": 2.57, "La–Ge": 3.27}, "neighbours": {"La": "8 Ge (4 at 3.27 and 4 at 3.28 Å), 6 Cu (4 at 3.30 and 2 at 3.35 Å) and 2 Au at 3.35 Å", "Cu1": "4 Ge at 2.57 Å, 4 Au at 3.06 Å and 4 La at 3.35 Å", "Cu2": "5 Ge (1 at 2.42 and 4 at 2.48 Å) and 4 La at 3.30 Å", "Au": "4 Ge at 2.57 Å, 4 Cu at 3.06 Å and 4 La at 3.35 Å", "Ge1 and Ge2": "4 Cu at 2.48 Å, 4 Ge at 3.06 Å and 4 La at 3.28 Å", "Ge3": "3 Cu (1 at 2.42 and 2 at 2.57 Å), 2 Au at 2.57 Å and 4 La at 3.27 Å"}, "shortest_distances_of_other_pairs_Å": {"Cu–Cu": 3.91}, "lowest_mixture_of_other_formulas": [{"formula": "LaCu2Ge2", "space_group": "I4/mmm", "share_of_atoms": 0.75, "formation_energy_eV_per_atom": -0.601, "structure_is_from": "the Materials Project"}, {"formula": "LaAu2Ge2", "space_group": "I4/mmm", "share_of_atoms": 0.25, "formation_energy_eV_per_atom": -0.643, "structure_is_by_analogy": true}], "energy_above_that_mixture_meV_per_atom": 25}, "notes_on_the_results": {"notes": ["No lower state came from starting with parallel or opposed spins."]}, "run_times": {"relaxation_and_ground_state": ["The learned potential PET-MAD, first guess at the structure, which DFT may not use (10 atoms): 14 s on 4 vCPUs (AMD EPYC).", "r²SCAN single point, 8 runs (10 atoms): from 13 s (192 k-points, light settings) to 28 s (192 k-points, spin-polarised, light settings) on 4 vCPUs (AMD EPYC), summing to 2.6 min.", "r²SCAN single point, 4 runs (20 atoms, spin-polarised, light settings): from 18 s to 51 s (both of those: 96 k-points) on 16 vCPUs, summing to 1.8 min.", "r²SCAN relaxation (10 atoms, 196 k-points, 5 steps): 27 s on 4 vCPUs (AMD EPYC).", "r²SCAN single point with band energies (10 atoms, 256 k-points, bands at 126 k-points): 17 s on 16 vCPUs (AMD EPYC).", "r²SCAN single point with density of states (10 atoms, 147 k-points, 1,176-point k-mesh for the density of states): 33 s on 4 vCPUs (AMD EPYC).", "r²SCAN+SOC single point with density of states (10 atoms, 147 k-points, 1,176-point k-mesh for the density of states): 35 s on 16 vCPUs (AMD EPYC).", "Together these used 58 vCPU-minutes."]}}